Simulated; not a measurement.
{"formula": "CaPuF6", "space_group": "R-3m", "property": "relaxed structure and formation energy", "method": {"name": "r²SCAN+U (U = 1 eV on Pu)", "program": "dft", "known_error": "On 18 oxides and halides of Np and Pu in our tests, each left out of the fit of its elements' energies, it missed measured formation enthalpies by 0.04 eV per atom on average, but, partly against estimated enthalpies, it put some halides 0.05 to 0.27 too low."}, "notes": ["A learned potential took the relaxation's first steps, and DFT finished it. No distortion of lower symmetry was looked for, except any that an order of spins or orbitals brings, so the crystal may be unstable against one.", "The values with spin–orbit coupling rest on a further run, with no atom moved and the spins started along c. All the others leave it out.", "The hull is built from a list of measured and predicted phases of these elements, in the same method. Most of those were relaxed by a learned potential and then loosely by DFT, which in a few left the potential's cell as it was.", "The energies of the metals with a U, and of O₂, F₂ and Cl₂, each have a shift that is fitted to measured formation enthalpies.", "The density takes Pu's mass number as 244.", "The formation energy is relative to fcc Ca, Pu's fitted energy and F₂'s fitted energy.", "The moments on plutonium are the spins alone, without the orbital moment, which opposes the spin and is usually as large or larger. The real moments on plutonium, and their order, may be quite different, or they may vanish.", "Plutonium has no stable isotope, so this crystal is radioactive.", "The formation energy isn't corrected for spin–orbit coupling.", "In our tests on NpO₂ and PuO₂, the gap in r²SCAN+U was 0.9 to 1.4 eV too narrow (against the measured gaps in McCleskey et al., J. Appl. Phys. 113, 013515, 2013).", "r²SCAN+U can choose the wrong magnetic order, or give one to a crystal that really has none."], "caution": "Some of these results are doubtful; see the notes after them.", "values": {"formation_energy_eV_per_atom": -3.958, "energy_above_hull_meV_per_atom": 70, "band_gap_eV": 2.24, "gap_is_direct": false, "least_direct_gap_eV": 2.28, "density_g_per_cm3": 3.85, "volume_Å3_per_atom": 21.48, "magnetic_order": "ferromagnetic", "kind_of_order_is_decided_in_this_method": false, "net_moment_μB_per_formula_unit": 4.0, "band_gap_with_spin_orbit_eV": 2.31, "dimensions_of_bonding": 3, "is_polar": false, "nearest_neighbours_Å": {"Pu–F": 2.16, "Ca–F": 2.25}, "neighbours": {"Ca": "6 F at 2.25 Å [CaF₆ octahedron]", "Pu": "6 F at 2.16 Å [PuF₆ octahedron]", "F": "1 Pu at 2.16 Å and 1 Ca at 2.25 Å"}, "lowest_mixture_of_other_formulas": [{"formula": "PuF4", "space_group": "C2/c", "share_of_atoms": 0.625, "formation_energy_eV_per_atom": -3.89, "structure_is_from": "the Materials Project"}, {"formula": "CaF2", "space_group": "Fm-3m", "share_of_atoms": 0.375, "formation_energy_eV_per_atom": -4.259, "structure_is_from": "the Materials Project"}], "energy_above_that_mixture_meV_per_atom": 70}, "structure": {"cell": {"a": 6.143, "c": 15.778}, "sites": [["Ca", "3a", 0, 0, 0], ["Pu", "3b", 0, 0, 0.5], ["F", "18h", 0.162, 0.838, 0.5829]], "relaxed_in": "r²SCAN+U (U = 1 eV on Pu)", "before_relaxation": {"source": "a calculated one from the Open Quantum Materials Database", "left_out_as_compressed": true, "compared_with": "the relaxed cell, which is over 3% larger"}}, "notes_on_the_results": {"notes": ["The lowest orders that were compared lie within 1 meV per magnetic atom of each other, so in this method the crystal would order only below about 10 K, if at all, unless other pairs of spins couple more strongly.", "The crystal's relaxation began in space group Fm-3m with 8 atoms in the primitive cell, and didn't keep that symmetry.", "Through its 6 F, Ca shares corners with 6 Pu. Through its 6 F, Pu shares corners with 6 Ca.", "Another structure of this formula, one from OQMD in space group Fm-3m, is level with the crystal, and has nearly the same volume.", "The magnetic order is undecided, since the lowest states are too close to rank with confidence.", "The gap depends on the order: in r²SCAN+U and on the same k-points, another state, with opposed spins and no net moment, has a gap that is 0.06 eV wider.", "Occupations of the f shells' natural orbitals, out of 1 for each spin, with U = 1 eV on Pu: Pu, majority 0.99, 0.98 × 3, 0.12 × 2, 0.06 and minority 0.10 × 2, 0.09, 0.04 × 3, 0.00. These 5f orbitals are found without spin–orbit coupling, which would mix them, so the real states are combinations of them.", "The electrons with a U may settle in several states, and this is the lowest that a search found in this cell. The orbitals with a U have less symmetry than the starting structure, and the atoms were free to follow. An order of f orbitals can distort a crystal far more here than it really does.", "The band gap is indirect, from Γ to the zone-boundary point k = (0, 0, 1.5). Both edges of the gap belong to the majority spin. The least direct gap within one spin lies at Γ. Here k is in the reciprocal axes of the conventional cell."]}, "run_times": {"relaxation_and_ground_state": ["The learned potential PET-OMat, first guess at the structure, which DFT may not use (8 atoms): 16 s on 4 vCPUs (AMD EPYC).", "r²SCAN+U single point, 12 runs (spin-polarised): from 12 s (8 atoms, 3×3×3 k-mesh, light settings) to 79 s (16 atoms, 32 k-points, light settings) on 4 vCPUs (Intel Xeon), summing to 7.3 min.", "r²SCAN+U single point (16 atoms, 108 k-points, spin-polarised): 35 s on 16 vCPUs (Intel Xeon).", "r²SCAN+U search for the lowest filling of the orbitals, 3 runs (8 atoms, 16 k-points, spin-polarised, light settings): 6 to 94 s each on 4 vCPUs, summing to 2.5 min.", "r²SCAN+U relaxation, 3 runs (8 atoms, spin-polarised): from 2.9 min (4×4×4 k-mesh, 9 steps) to 3.5 min (4×4×4 k-mesh, 6 steps) on 4 vCPUs (Intel Xeon), summing to 9.4 min.", "r²SCAN+U single point with band energies (8 atoms, 6×6×6 k-mesh, bands at 60 k-points, spin-polarised): 26 s on 16 vCPUs (Intel Xeon).", "r²SCAN+U single point with band energies, 2 runs (8 atoms, spin-polarised): 29 s (50 k-points, bands at 11 k-points) and 56 s (6×6×6 k-mesh, bands at 13 k-points) on 4 vCPUs (Intel Xeon).", "r²SCAN+U+SOC single point with band energies (8 atoms, 50 k-points, bands at 11 k-points): 77 s on 4 vCPUs (Intel Xeon).", "Together these used 1.7 vCPU-hours."]}}